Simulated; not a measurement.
{"formula": "BaSrNi3", "space_group": "P3m1", "property": "one free layer's structure and bands, and the energy to peel it off the crystal", "method": {"name": "r²SCAN+rVV10", "program": "dft", "known_error": "Layers with moments or a Hubbard U are all but untested against measurement, and in our tests of r²SCAN+rVV10 on others its exfoliation energies lay within the wide scatter of measurements for three crystals and 35% under the one measurement for a fourth, and of gapless layers only graphene has been compared, whose work function it put 0.3 eV too low."}, "notes": ["Those differ slightly, which adds to the error of any difference between the runs, and can by itself fail a check.", "The layer is polar, so its work functions are for its lower face and then its upper one, by the heights in its structure.", "The layer's values leave out spin–orbit coupling.", "The free layer keeps the order of spins that it has within the crystal, and no other was tried.", "r²SCAN can give a metal moments that the real one lacks, so the layer's may be false, and so may the bands that it has with them.", "The layer was relaxed with about 14 Å of vacuum between its images, keeping its symmetry, and wasn't tested for distortions or unstable vibrations. Its cell is converged to about 0.3% by its stress, with any steps made between relaxations in fixed cells.", "The space group and the ground state are the bulk crystal's, as are the sizes of the errors in the later notes, though their warnings about the method hold for the layer too."], "caution": "Some of these results are doubtful; see the notes after them.", "values": {"exfoliation_energy_meV_per_Å2": 48.1, "exfoliation_energy_meV_per_atom": 140, "layer_band_gap_eV": 0.0, "layer_states_at_fermi_level_per_eV_per_atom": 0.76, "layer_work_function_eV": [3.13, 2.78], "layer_step_in_vacuum_level_eV": 0.35, "layer_magnetic_order": "ferromagnetic", "layer_net_moment_μB_per_formula_unit": 1.16, "layer_thickness_between_outermost_nuclei_Å": 4.78, "layer_strain_when_freed_percent": 0.3, "layer_spacing_in_the_crystal_Å": 8.9, "shortest_contact_between_layers_Å": 4.68}, "structure": {"free_layer": {"layer_group_in_its_standard_setting": "p3m1", "cell": {"a": 4.108, "b": 4.108, "gamma": 120.0}, "columns": ["element", "x", "y", "height_Å", "moment_within_its_sphere_μB"], "atoms": [["Ba", 0.3333, 0.6667, 2.392, 0.01], ["Sr", 0.0, 0.0, -2.392, 0.0], ["Ni", 0.3333, 0.6667, -0.347, 0.26], ["Ni", 0.6667, 0.3333, -0.069, 0.49], ["Ni", 0.0, 0.0, 0.322, 0.24]], "relaxed_in": "r²SCAN+rVV10"}, "bulk_crystal": {"cell": {"a": 4.097, "c": 8.905}, "sites": [["Ba", "1a", 0, 0, 0], ["Sr", "1b", "1/3", "2/3", 0.4537], ["Ni", "1a", 0, 0, 0.6895], ["Ni", "1b", "1/3", "2/3", 0.7598], ["Ni", "1c", "2/3", "1/3", 0.7192]], "relaxed_in": "r²SCAN+rVV10", "starting_structure": "a calculated one from the Open Quantum Materials Database"}}, "ground_state": {"method": "r²SCAN+rVV10", "program": "dft", "energy_above_hull_meV_per_atom": 5, "magnetic_order": "ferromagnetic", "kind_of_order_is_decided_in_this_method": false}, "notes_on_the_results": {"notes": ["The shortest contact between the crystal's layers is Ba–Sr, which may be partly a chemical bond, unlike those in the van der Waals crystals of our tests.", "The remaining notes are on the crystal's structure and ground state.", "The magnetic order is undecided, since the lowest states are too close to rank with confidence. DFT often gives a metal weak moments that the real one lacks, so this one's may not be real."]}, "run_times": {"this_property": ["r²SCAN+rVV10 single point, 4 runs (5 atoms, 1,568 k-points, spin-polarised): 24 to 88 s each on 16 vCPUs (AMD EPYC), summing to 3.5 min.", "r²SCAN+rVV10 single point, 2 runs (5 atoms, 196 k-points, spin-polarised, cell with vacuum): 1.7 to 1.9 min each on 4 vCPUs (AMD EPYC).", "r²SCAN+rVV10 relaxation in a fixed cell, 3 runs (5 atoms, 196 k-points, spin-polarised, cell with vacuum): from 69 s (4 steps) to 2.0 min (5 steps) on 16 vCPUs (AMD EPYC), summing to 4.3 min.", "r²SCAN+rVV10 single point with band energies (5 atoms, 196 k-points, bands at 115 k-points, spin-polarised, cell with vacuum): 69 s on 16 vCPUs (AMD EPYC).", "Together these used 2.6 vCPU-hours."]}}